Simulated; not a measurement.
{"formula": "CoGa2", "space_group": "P4/mmm", "property": "relaxed structure and formation energy", "method": {"name": "r²SCAN", "program": "dft", "known_error": "On alloys and other crystals with few anions or none in our tests, it missed measured formation enthalpies by 0.05 eV per atom and volumes by 1.5% on average. Its competing phases and elements may have used one too. Put on one zero, their energies agreed within 0.13 meV per atom in nine of ten, but about one magnetic run in fifty ended in another state."}, "notes": ["A learned potential took the relaxation's first steps, and DFT finished it. No distortion of lower symmetry was looked for, except any that an order of spins or orbitals brings, so the crystal may be unstable against one.", "The hull is built from a list of measured and predicted phases of these elements, in the same method. Most of those were relaxed by a learned potential and then loosely by DFT, which in a few left the potential's cell as it was.", "In our tests the cohesive energies of 22 transition metals missed by 0.4 eV per atom on average, and a compound carries its elements' errors in proportion.", "The states at the Fermi level are averaged over about 0.1 eV.", "The formation energy is relative to ferromagnetic fcc Co (lower in r²SCAN than its usual form) and α-Ga.", "r²SCAN puts the magnetic metals Cr, Fe and Co too low in energy beside many of their compounds, so one that has been made can seem unstable, most of all where that element is among its competing phases. In our tests, the formation energies of CoSb, Co₂P, Zr₂Co, HfCo₂, FeGe, FeSi and Cr₃Si lay about 0.1 to 0.2 eV per atom above measured ones, but those of Pt's alloys with Cr or Fe (CrPt₃, FePt, FePt₃ and Fe₃Pt) lay about as far below."], "caution": "Some of these results are doubtful; see the notes after them.", "structure": {"cell": {"a": 4.085, "c": 2.626}, "sites": [["Co", "1a", 0, 0, 0], ["Ga", "2e", 0, 0.5, 0.5]], "relaxed_in": "r²SCAN", "before_relaxation": {"source": "a calculated one, made by putting other elements into a structure from the Materials Project or the Crystallography Open Database and relaxing it with the learned potential PET-OMat", "space_group": "P4/mmm", "cell": {"a": 4.157, "c": 2.651}, "sites": [["Co", "1a", 0, 0, 0], ["Ga", "2e", 0, 0.5, 0.5]]}}, "values": {"formation_energy_eV_per_atom": -0.204, "energy_above_hull_meV_per_atom": 0, "cohesive_energy_eV_per_atom": 3.67, "band_gap_eV": 0.0, "states_at_fermi_level_per_eV_per_atom": 0.52, "unenhanced_sommerfeld_coefficient_mJ_per_K2_per_mol_of_atoms": 1.22, "density_g_per_cm3": 7.52, "volume_Å3_per_atom": 14.61, "magnetic_order": "ferromagnetic", "kind_of_order_is_decided_in_this_method": false, "net_moment_μB_per_formula_unit": 0.07, "dimensions_of_bonding": 3, "is_polar": false, "nearest_neighbours_Å": {"Co–Ga": 2.43}, "neighbours": {"Co": "8 Ga at 2.43 Å and 2 Co at 2.63 Å", "Ga": "4 Co at 2.43 Å and 6 Ga (2 at 2.63 and 4 at 2.89 Å)"}, "lowest_mixture_of_other_formulas": [{"formula": "CoGa3", "space_group": "P4_2/mnm", "share_of_atoms": 0.667, "formation_energy_eV_per_atom": -0.187, "structure_is_from": "the Materials Project"}, {"formula": "CoGa", "space_group": "Pm-3m", "share_of_atoms": 0.333, "formation_energy_eV_per_atom": -0.189, "structure_is_from": "the Materials Project"}], "energy_above_that_mixture_meV_per_atom": -16}, "notes_on_the_results": {"notes": ["Another structure of this formula, one built by analogy in space group Fddd, lies 63 meV per atom above the crystal.", "The relaxed crystal is itself among the listed phases, one built by analogy with a form of CoZnGa.", "The magnetic order is undecided, since the lowest states are too close to rank with confidence. DFT often gives a metal weak moments that the real one lacks, so this one's may not be real."]}, "run_times": {"relaxation_and_ground_state": ["r²SCAN single point, 9 runs: from 6 s (3 atoms, 192 k-points, spin-polarised) to 13 s (6 atoms, 324 k-points, spin-polarised, light settings) on 4 vCPUs (AMD EPYC), summing to 74 s.", "r²SCAN relaxation, 2 runs (3 atoms, 800 k-points, spin-polarised, 5 steps): 11 to 14 s each on 4 vCPUs (AMD EPYC).", "r²SCAN relaxation, 2 runs (3 atoms, 4,608 k-points, 4 steps): 7 s and 19 s (spin-polarised) on 16 vCPUs (AMD EPYC).", "r²SCAN single point with band energies (3 atoms, 4,608 k-points, bands at 418 k-points, spin-polarised): 30 s on 4 vCPUs (AMD EPYC).", "Together these used 16 vCPU-minutes."]}}